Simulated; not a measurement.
{"series": "A molecule breaks one of a surface atom's bonds (the etchant: F₂; the proton's relay: none; the surface: Si(100)-(2×1), with one F on each dimer atom; the site: 1; the atom's end groups: F; the atom's bonds to the solid: 3; the kind of bond: one to the solid)", "what_changes": "the bond", "about": "These values are gathered from the members' own records, and the series may have further members that aren't given here. A pair of members is compared in the methods that have both. The methods disagree on it if two put it in opposite orders, each by more than any stated margin, and it's otherwise too close to tell if one is within that margin. Signs are counted likewise. A percentage is null where the mean size is within the margin. Agreement between methods doesn't show that they're right.", "quantities": [{"quantity": "the reaction energy, in eV", "methods_and_checks": ["Plane-wave PAW DFT on slabs in the DFT code, with no zero-point terms. A learned potential proposed the structures, r²SCAN+rVV10 converged them, and any other method is a single point on those. Where 17 saddles from the same search were set against experiments, mostly for small molecules on silicon and metals, r²SCAN+rVV10's energy from the gas was off by 0.38 eV on average (70% of their mean size), and too low in 16. Against seven measured activation energies of eliminations from silanes, halodisilanes and germanes in the gas, r²SCAN+rVV10 with zero-point terms was off by 0.18 eV on average (8%), and missed our mark on the changes between like reactions (0.28 eV off, or about 100% of their mean size). On those molecules ωB97M-V (7%) and CCSD(T) (5%) met our marks. The highest step of one atom's removal didn't predict the measured activation energies of eight whole etches of Si and SiO₂, and missed our mark. Three of those, all by halogens or their atoms, had a stage for which no path to a stable product was found, and the other five were off by 0.8 eV on average (about 80%). RPBE has no dispersion term, so can put a state that dispersion binds, as it does a large adsorbed molecule, far too high. The methods' agreement is therefore also counted without it."], "members": [{"member": "to *Si (a back bond)", "note": "Its own record lists a doubt. A search for the etchant's first reaction there has a record of its own.", "r²SCAN+rVV10": -7.22, "HSE06-D3(BJ)": -6.89, "rev-vdW-DF2": -6.79, "RPBE": -6.09, "ωB97M-V": -7.31}, {"member": "to *SiF (a dimer bond)", "note": "Its own record lists a doubt. A search for the etchant's first reaction there has a record of its own.", "r²SCAN+rVV10": -8.54, "HSE06-D3(BJ)": -8.24, "rev-vdW-DF2": -8.01, "RPBE": -7.25, "ωB97M-V": -8.64}], "agreement": {"margin": 0.03, "all methods but RPBE": {"on_each_member's_sign": {"agree": 2, "disagree": 0}, "on_each_pair's_order": {"agree": 1, "disagree": 0}}, "all methods": {"on_each_member's_sign": {"agree": 2, "disagree": 0}, "on_each_pair's_order": {"agree": 1, "disagree": 0}}, "HSE06-D3(BJ) against r²SCAN+rVV10": {"on_each_member's_sign": {"agree": 2, "disagree": 0}, "on_each_pair's_order": {"agree": 1, "disagree": 0}, "mean_difference": 0.315, "mean_absolute_difference_as_percent_of_the_mean_size": 4.0, "mean_absolute_difference_in_changes_between_members_as_percent_of_their_mean_size": 2.3}, "rev-vdW-DF2 against r²SCAN+rVV10": {"on_each_member's_sign": {"agree": 2, "disagree": 0}, "on_each_pair's_order": {"agree": 1, "disagree": 0}, "mean_difference": 0.48, "mean_absolute_difference_as_percent_of_the_mean_size": 6.1, "mean_absolute_difference_in_changes_between_members_as_percent_of_their_mean_size": 7.6}, "ωB97M-V against r²SCAN+rVV10": {"on_each_member's_sign": {"agree": 2, "disagree": 0}, "on_each_pair's_order": {"agree": 1, "disagree": 0}, "mean_difference": -0.095, "mean_absolute_difference_as_percent_of_the_mean_size": 1.2, "mean_absolute_difference_in_changes_between_members_as_percent_of_their_mean_size": 0.8}, "RPBE against r²SCAN+rVV10": {"on_each_member's_sign": {"agree": 2, "disagree": 0}, "on_each_pair's_order": {"agree": 1, "disagree": 0}, "mean_difference": 1.21, "mean_absolute_difference_as_percent_of_the_mean_size": 15.4, "mean_absolute_difference_in_changes_between_members_as_percent_of_their_mean_size": 12.1}}}]}